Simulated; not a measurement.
{"material": "Au(001) on LiGaO₂(100) (β-NaFeO₂ structure)", "family": "metal films on oxides and halides", "design": {"metal": "Au(001)", "substrate": "LiGaO2(100)"}, "interface": "Au(001) on LiGaO₂(100) (β-NaFeO₂ structure)", "metal_structure": "fcc", "model": "A clean film on a clean face, at 0 K. It is strained to a common cell with at least six of its atoms to a layer, and never to a smaller one or a multiple of that, even where the two lattices match, so it usually meets the face at many different sites. The work of adhesion is the work to part them, or twice the metal's surface energy if that is less. The contact angle follows from it by the Young–Dupré equation.", "method": "r²SCAN+rVV10 with PAW, in the DFT code. The learned potential PET-MAD searched for the face's reconstruction and the film's placing, and DFT relaxed the lowest that it found, with the ceramic's lower half held and the film's outer layers rigid. There is no dipole correction. The search had left different reconstructions on the slab's top and its underside, and the film was laid on each. The first is the top's, and the second is the underside's, copied to the top. The work is counted from the more stable interface, which is the second, to the lower of the two bare slabs and of the two free films. The structures, the distances and the work before the sides relax are that interface's. The ceramic's surface energy is that of a slab with the lower of those two reconstructions on both sides, by r²SCAN+rVV10, with its own PAW datasets and a smooth cutoff centred on 540 eV. Each material's crystal, the ceramic's surface energy and the metal's were calculated once beforehand, and aren't among this design's timed runs. The crystals are from the DFT code, and a surface energy whose method isn't given above is from the DFT code.", "check_against_measurements": {"summary": "The work of adhesion was compared with published wetting, mostly read at second hand (Harding 1970, Ogino 1973, Li 1992, Gladkikh 2015, and others). Nearly all is of liquid drops, whose works were divided by 0.78, the median ratio of the liquids' measured tensions to the calculated surface energies. On 46 pairs, changes were 0.73 J/m² off, against 0.84 for predicting none, but changes of substrate alone were no better than predicting none, and Fe, Co and Ni on silica came out about 1 J/m² too low. So the least change is supported only for a change of metal. A single contact angle, fitted to all pairs, does better, at 0.60. Pairs that reacted in the laboratory were left out, though some are allowed here, such as Ti on MgO. The angle was not scored, and the height and the barrier are unchecked. Three pairs that were found later, on Y₂O₃ and BaTiO₃, were missed by 0.4 to 0.6 J/m², and leave those figures nearly as they are. Only 16 of the listed crystals were compared, so the rest are unchecked, as are films of Sb, Bi and compounds.", "properties": {"work of adhesion": {"bar": "missed, with an error in a change of 0.73 J/m² where at most 0.45 was allowed, and 73% of signs right where 80% were needed", "least_change_taken_as_resolved": "0.8 J/m²"}}, "failed": {"a work of adhesion's change between two substrates": "an error in a change of 0.68 J/m², against a bar of 0.45 and 0.60 for predicting no change"}}, "caution": "Some of these results are doubtful; see the notes after them.", "work_of_adhesion_J_per_m2": 0.61, "work_to_part_J_per_m2": 0.61, "work_to_part_before_sides_relax_J_per_m2": 0.64, "work_to_part_by_PET_MAD_J_per_m2": 0.28, "given_back_as_sides_relax_J_per_m2": {"film": 0.01, "ceramic": 0.02}, "contact_angle_degrees": 124, "metal_surface_energy_J_per_m2": 1.39, "ceramic_surface_energy_mean_of_both_faces_J_per_m2": 0.98, "first_layer_above_highest_ceramic_atom_angstrom": 2.52, "first_layer_to_nearest_ceramic_atom": {"Au–O": {"least_angstrom": 2.55, "mean_angstrom": 3.09, "film_atoms": 15, "film_atoms_near_the_least": 3, "near_means_within_angstrom": 0.35}, "Au–Ga": {"least_angstrom": 3.33, "mean_angstrom": 3.72, "film_atoms": 15, "film_atoms_near_the_least": 8, "near_means_within_angstrom": 0.35}, "Au–Li": {"least_angstrom": 2.75, "mean_angstrom": 3.08, "film_atoms": 15, "film_atoms_near_the_least": 8, "near_means_within_angstrom": 0.35}}, "in_the_top_angstrom_of_a_cell_of_the_bare_face": "4 O, 2 Li and 2 Ga, for the reconstruction under the film", "area_angstrom2": 126.3, "film_principal_strains": [0.0255, -0.0234], "angle_as_laid_between_film_shortest_in_plane_bond_and_face_shortest_repeat_degrees": 25.5, "k_mesh": [4, 2, 1], "electron_barrier_with_HSE06_edges_eV": 1.74, "ceramic_HSE06_gap_on_its_mesh_eV": 5.14, "barrier_range_over_the_middle_atoms_eV": 1.59, "barrier_definition": "The bulk's HSE06 conduction edge, lined up on the electrostatic potential at the slab's middle atoms, less the slab's r²SCAN+rVV10 Fermi level. The range is the span of those atoms' line-ups. That span is between single sites of a thin, relaxed slab, and isn't the mean's error. In 173 test designs the innermost atoms alone moved the mean by at most about 0.25 eV.", "crystals": ["LiGaO₂ is indexed in Pna21, with a = 5.373 Å, b = 6.331 Å, c = 4.986 Å, as DFT relaxed it. It started from the Crystallography Open Database's entry 1526802, which PET-MAD relaxed first."], "structure_relaxed_by_PET_MAD": {"cell_angstrom": [[-6.331, 0.0, 0.0], [0.0, -19.945, 0.0], [0.0, 0.0, 28.607]], "elements": ["O", "O", "O", "O", "Ga", "Ga", "Ga", "Ga", "Li", "Li", "Li", "Li", "O", "O", "O", "O", "O", "O", "O", "O", "Li", "Li", "Li", "Li", "Ga", "Ga", "Ga", "Ga", "O", "O", "O", "O", "O", "O", "O", "O", "Ga", "Ga", "Ga", "Ga", "Li", "Li", "Li", "Li", "O", "O", "O", "O", "O", "O", "O", "O", "Li", "Li", "Li", "Li", "Ga", "Ga", "Ga", "Ga", "O", "O", "O", "O", "O", "O", "O", "O", "Ga", "Ga", "Ga", "Ga", "Li", "Li", "Li", "Li", "O", "O", "O", "O", "O", "O", "O", "O", "Li", "Li", "Li", "Li", "Ga", "Ga", "Ga", "Ga", "O", "O", "O", "O", "O", "O", "O", "O", "Ga", "Ga", "Ga", "Ga", "Li", "Li", "Li", "Li", "O", "O", "O", "O", "O", "O", "O", "O", "Li", "Li", "Li", "Li", "Ga", "Ga", "Ga", "Ga", "O", "O", "O", "O", "Au", "Au", "Au", "Au", "Au", "Au", "Au", "Au", "Au", "Au", "Au", "Au", "Au", "Au", "Au", "Au", "Au", "Au", "Au", "Au", "Au", "Au", "Au", "Au", "Au", "Au", "Au", "Au", "Au", "Au", "Au", "Au", "Au", "Au", "Au", "Au", "Au", "Au", "Au", "Au", "Au", "Au", "Au", "Au", "Au", "Au", "Au", "Au", "Au", "Au", "Au", "Au", "Au", "Au", "Au", "Au", "Au", "Au", "Au", "Au"], "positions_angstrom": [[-2.401, -14.317, 5.5], [-2.401, -9.33, 5.5], [-2.401, -4.344, 5.5], [-2.401, -19.303, 5.5], [-3.971, -14.908, 6.17], [-3.971, -9.922, 6.17], [-3.971, -4.935, 6.17], [-3.971, -19.894, 6.17], [-5.618, -12.444, 5.519], [-5.618, -7.458, 5.519], [-5.618, -2.471, 5.519], [-5.618, -17.43, 5.519], [-5.557, -14.29, 5.578], [-5.557, -9.304, 5.578], [-5.557, -4.318, 5.578], [-5.557, -19.277, 5.578], [-0.811, -11.774, 6.207], [-0.811, -6.788, 6.207], [-0.811, -1.802, 6.207], [-0.811, -16.76, 6.207], [-2.34, -17.442, 5.521], [-2.34, -12.456, 5.521], [-2.34, -7.469, 5.521], [-2.34, -2.483, 5.521], [-0.82, -14.963, 6.258], [-0.82, -9.976, 6.258], [-0.82, -4.99, 6.258], [-0.82, -0.004, 6.258], [-3.992, -11.774, 6.326], [-3.992, -6.787, 6.326], [-3.992, -1.801, 6.326], [-3.992, -16.76, 6.326], [-0.87, -14.381, 8.069], [-0.87, -9.395, 8.069], [-0.87, -4.408, 8.069], [-0.87, -19.367, 8.069], [-3.97, -12.382, 8.057], [-3.97, -7.396, 8.057], [-3.97, -2.41, 8.057], [-3.97, -17.368, 8.057], [-0.788, -12.414, 7.984], [-0.788, -7.427, 7.984], [-0.788, -2.441, 7.984], [-0.788, -17.4, 7.984], [-3.9, -14.28, 8.064], [-3.9, -9.294, 8.064], [-3.9, -4.308, 8.064], [-3.9, -19.266, 8.064], [-2.444, -11.794, 8.901], [-2.444, -6.808, 8.901], [-2.444, -1.822, 8.901], [-2.444, -16.78, 8.901], [-5.544, -14.909, 8.96], [-5.544, -9.922, 8.96], [-5.544, -4.936, 8.96], [-5.544, -19.895, 8.96], [-2.368, -14.93, 8.968], [-2.368, -9.943, 8.968], [-2.368, -4.957, 8.968], [-2.368, -19.916, 8.968], [-5.466, -11.886, 9.004], [-5.466, -6.9, 9.004], [-5.466, -1.914, 9.004], [-5.466, -16.872, 9.004], [-2.337, -14.389, 10.728], [-2.351, -9.39, 10.728], [-2.332, -4.417, 10.734], [-2.32, -19.374, 10.73], [-5.497, -12.43, 10.762], [-5.496, -7.449, 10.765], [-5.469, -2.458, 10.767], [-5.467, -17.424, 10.761], [-2.441, -12.41, 10.757], [-2.443, -7.413, 10.766], [-2.416, -2.436, 10.759], [-2.411, -17.395, 10.756], [-5.63, -14.278, 10.788], [-5.645, -9.294, 10.804], [-5.622, -4.306, 10.803], [-5.607, -19.274, 10.798], [-0.729, -11.784, 11.676], [-0.713, -6.793, 11.698], [-0.693, -1.81, 11.694], [-0.685, -16.774, 11.682], [-3.973, -14.906, 11.754], [-3.98, -9.918, 11.78], [-3.967, -4.932, 11.789], [-3.938, -19.891, 11.771], [-0.812, -14.875, 11.643], [-0.836, -9.885, 11.654], [-0.81, -4.891, 11.661], [-0.799, -19.851, 11.652], [-4.036, -11.873, 11.701], [-4.044, -6.899, 11.726], [-4.004, -1.912, 11.716], [-4.004, -16.873, 11.697], [-0.832, -14.263, 13.372], [-0.859, -9.271, 13.386], [-0.812, -4.275, 13.393], [-0.781, -19.236, 13.381], [-4.011, -12.478, 13.498], [-3.995, -7.492, 13.526], [-3.955, -2.489, 13.521], [-3.931, -17.453, 13.5], [-5.566, -9.943, 14.256], [-5.508, -4.938, 14.325], [-5.472, -19.873, 14.244], [-5.525, -14.92, 14.267], [-4.003, -14.271, 13.518], [-4.008, -9.286, 13.571], [-3.977, -4.285, 13.569], [-3.915, -19.251, 13.548], [-2.41, -11.814, 14.194], [-2.405, -6.789, 14.186], [-2.347, -1.822, 14.221], [-2.343, -16.755, 14.162], [-2.454, -14.898, 14.204], [-2.473, -9.945, 14.307], [-2.427, -4.913, 14.284], [-2.373, -19.882, 14.285], [-0.759, -17.39, 13.565], [-0.822, -12.422, 13.554], [-0.826, -7.43, 13.566], [-0.758, -2.433, 13.571], [-5.592, -11.819, 14.253], [-5.588, -6.848, 14.31], [-5.532, -1.819, 14.282], [-5.514, -16.81, 14.278], [-3.314, -5.795, 16.913], [-0.823, -4.463, 16.896], [-4.648, -3.178, 16.884], [-2.047, -8.458, 16.88], [-5.846, -7.143, 16.82], [-3.307, -12.47, 16.87], [-0.768, -11.08, 16.906], [-4.544, -9.791, 16.913], [-2.058, -15.12, 16.94], [-5.888, -13.757, 16.907], [-3.413, -19.096, 16.893], [-0.865, -17.81, 16.899], [-4.649, -16.427, 16.87], [-2.128, -21.774, 16.829], [-5.929, -20.434, 16.931], [-5.244, -5.148, 18.95], [-2.726, -3.796, 18.956], [-0.209, -2.478, 18.957], [-3.966, -7.777, 18.957], [-1.415, -6.474, 18.953], [-5.213, -11.778, 18.957], [-2.681, -10.447, 18.967], [-0.149, -9.098, 18.945], [-3.983, -14.442, 18.947], [-1.439, -13.098, 18.971], [-5.274, -18.439, 18.966], [-2.747, -17.106, 18.953], [-0.18, -15.787, 18.975], [-3.994, -21.114, 18.949], [-1.49, -19.78, 18.954], [-3.345, -5.796, 21.057], [-0.813, -4.466, 21.057], [-4.612, -3.137, 21.057], [-2.079, -8.455, 21.057], [-5.878, -7.126, 21.057], [-3.345, -12.444, 21.057], [-0.813, -11.115, 21.057], [-4.612, -9.785, 21.057], [-2.079, -15.104, 21.057], [-5.878, -13.774, 21.057], [-3.345, -19.093, 21.057], [-0.813, -17.763, 21.057], [-4.612, -16.434, 21.057], [-2.079, -21.752, 21.057], [-5.878, -20.422, 21.057], [-5.245, -5.131, 23.107], [-2.712, -3.802, 23.107], [-0.18, -2.472, 23.107], [-3.979, -7.79, 23.107], [-1.446, -6.461, 23.107], [-5.245, -11.78, 23.107], [-2.712, -10.45, 23.107], [-0.18, -9.12, 23.107], [-3.979, -14.439, 23.107], [-1.446, -13.109, 23.107], [-5.245, -18.428, 23.107], [-2.712, -17.098, 23.107], [-0.18, -15.769, 23.107], [-3.979, -21.087, 23.107], [-1.446, -19.758, 23.107]]}, "structure_relaxed_by_DFT": {"cell_angstrom": [[-6.331, 0.0, 0.0], [0.0, -19.945, 0.0], [0.0, 0.0, 28.607]], "elements": ["O", "O", "O", "O", "Ga", "Ga", "Ga", "Ga", "Li", "Li", "Li", "Li", "O", "O", "O", "O", "O", "O", "O", "O", "Li", "Li", "Li", "Li", "Ga", "Ga", "Ga", "Ga", "O", "O", "O", "O", "O", "O", "O", "O", "Ga", "Ga", "Ga", "Ga", "Li", "Li", "Li", "Li", "O", "O", "O", "O", "O", "O", "O", "O", "Li", "Li", "Li", "Li", "Ga", "Ga", "Ga", "Ga", "O", "O", "O", "O", "O", "O", "O", "O", "Ga", "Ga", "Ga", "Ga", "Li", "Li", "Li", "Li", "O", "O", "O", "O", "O", "O", "O", "O", "Li", "Li", "Li", "Li", "Ga", "Ga", "Ga", "Ga", "O", "O", "O", "O", "O", "O", "O", "O", "Ga", "Ga", "Ga", "Ga", "Li", "Li", "Li", "Li", "O", "O", "O", "O", "O", "O", "O", "O", "Li", "Li", "Li", "Li", "Ga", "Ga", "Ga", "Ga", "O", "O", "O", "O", "Au", "Au", "Au", "Au", "Au", "Au", "Au", "Au", "Au", "Au", "Au", "Au", "Au", "Au", "Au", "Au", "Au", "Au", "Au", "Au", "Au", "Au", "Au", "Au", "Au", "Au", "Au", "Au", "Au", "Au", "Au", "Au", "Au", "Au", "Au", "Au", "Au", "Au", "Au", "Au", "Au", "Au", "Au", "Au", "Au", "Au", "Au", "Au", "Au", "Au", "Au", "Au", "Au", "Au", "Au", "Au", "Au", "Au", "Au", "Au"], "positions_angstrom": [[-2.401, -14.317, 5.5], [-2.401, -9.33, 5.5], [-2.401, -4.344, 5.5], [-2.401, -19.303, 5.5], [-3.971, -14.908, 6.17], [-3.971, -9.922, 6.17], [-3.971, -4.935, 6.17], [-3.971, -19.894, 6.17], [-5.618, -12.444, 5.519], [-5.618, -7.458, 5.519], [-5.618, -2.471, 5.519], [-5.618, -17.43, 5.519], [-5.557, -14.29, 5.578], [-5.557, -9.304, 5.578], [-5.557, -4.318, 5.578], [-5.557, -19.277, 5.578], [-0.811, -11.774, 6.207], [-0.811, -6.788, 6.207], [-0.811, -1.802, 6.207], [-0.811, -16.76, 6.207], [-2.34, -17.442, 5.521], [-2.34, -12.456, 5.521], [-2.34, -7.469, 5.521], [-2.34, -2.483, 5.521], [-0.82, -14.963, 6.258], [-0.82, -9.976, 6.258], [-0.82, -4.99, 6.258], [-0.82, -0.004, 6.258], [-3.992, -11.774, 6.326], [-3.992, -6.787, 6.326], [-3.992, -1.801, 6.326], [-3.992, -16.76, 6.326], [-0.87, -14.381, 8.069], [-0.87, -9.395, 8.069], [-0.87, -4.408, 8.069], [-0.87, -19.367, 8.069], [-3.97, -12.382, 8.057], [-3.97, -7.396, 8.057], [-3.97, -2.41, 8.057], [-3.97, -17.368, 8.057], [-0.788, -12.414, 7.984], [-0.788, -7.427, 7.984], [-0.788, -2.441, 7.984], [-0.788, -17.4, 7.984], [-3.9, -14.28, 8.064], [-3.9, -9.294, 8.064], [-3.9, -4.308, 8.064], [-3.9, -19.266, 8.064], [-2.444, -11.794, 8.901], [-2.444, -6.808, 8.901], [-2.444, -1.822, 8.901], [-2.444, -16.78, 8.901], [-5.544, -14.909, 8.96], [-5.544, -9.922, 8.96], [-5.544, -4.936, 8.96], [-5.544, -19.895, 8.96], [-2.368, -14.93, 8.968], [-2.368, -9.943, 8.968], [-2.368, -4.957, 8.968], [-2.368, -19.916, 8.968], [-5.466, -11.886, 9.004], [-5.466, -6.9, 9.004], [-5.466, -1.914, 9.004], [-5.466, -16.872, 9.004], [-2.339, -14.382, 10.721], [-2.353, -9.385, 10.722], [-2.333, -4.411, 10.728], [-2.322, -19.368, 10.723], [-5.504, -12.434, 10.762], [-5.501, -7.452, 10.765], [-5.473, -2.46, 10.768], [-5.476, -17.427, 10.761], [-2.441, -12.407, 10.765], [-2.442, -7.41, 10.775], [-2.413, -2.433, 10.768], [-2.411, -17.391, 10.765], [-5.639, -14.282, 10.78], [-5.652, -9.297, 10.796], [-5.627, -4.307, 10.795], [-5.615, -19.276, 10.79], [-0.737, -11.782, 11.659], [-0.72, -6.791, 11.682], [-0.699, -1.808, 11.68], [-0.694, -16.774, 11.668], [-3.977, -14.905, 11.745], [-3.985, -9.915, 11.773], [-3.971, -4.929, 11.785], [-3.946, -19.887, 11.763], [-0.819, -14.878, 11.644], [-0.841, -9.886, 11.656], [-0.813, -4.892, 11.662], [-0.805, -19.853, 11.654], [-4.04, -11.869, 11.686], [-4.049, -6.895, 11.714], [-4.007, -1.908, 11.704], [-4.01, -16.869, 11.681], [-0.84, -14.258, 13.365], [-0.871, -9.265, 13.381], [-0.817, -4.272, 13.388], [-0.792, -19.23, 13.376], [-4.02, -12.464, 13.492], [-4.003, -7.484, 13.52], [-3.963, -2.478, 13.518], [-3.941, -17.442, 13.491], [-5.578, -9.934, 14.256], [-5.517, -4.927, 14.343], [-5.478, -19.86, 14.238], [-5.534, -14.907, 14.259], [-4.01, -14.258, 13.5], [-4.017, -9.279, 13.556], [-3.986, -4.275, 13.558], [-3.923, -19.24, 13.531], [-2.419, -11.796, 14.163], [-2.415, -6.775, 14.159], [-2.354, -1.803, 14.19], [-2.356, -16.735, 14.131], [-2.464, -14.879, 14.212], [-2.482, -9.931, 14.32], [-2.432, -4.901, 14.289], [-2.386, -19.869, 14.288], [-0.772, -17.385, 13.567], [-0.834, -12.418, 13.547], [-0.838, -7.424, 13.561], [-0.766, -2.43, 13.568], [-5.604, -11.808, 14.226], [-5.598, -6.832, 14.281], [-5.541, -1.804, 14.256], [-5.523, -16.793, 14.247], [-3.322, -5.783, 16.881], [-0.831, -4.464, 16.854], [-4.649, -3.2, 16.842], [-2.059, -8.47, 16.85], [-5.856, -7.14, 16.795], [-3.31, -12.47, 16.845], [-0.775, -11.066, 16.87], [-4.554, -9.786, 16.878], [-2.058, -15.115, 16.916], [-5.888, -13.759, 16.878], [-3.407, -19.098, 16.858], [-0.864, -17.827, 16.863], [-4.646, -16.422, 16.846], [-2.131, -21.771, 16.807], [-5.92, -20.431, 16.899], [-5.254, -5.152, 18.893], [-2.726, -3.796, 18.899], [-0.203, -2.482, 18.893], [-3.97, -7.774, 18.892], [-1.427, -6.476, 18.891], [-5.223, -11.778, 18.897], [-2.691, -10.454, 18.91], [-0.155, -9.097, 18.89], [-3.986, -14.442, 18.894], [-1.44, -13.094, 18.911], [-5.27, -18.438, 18.906], [-2.74, -17.108, 18.897], [-0.18, -15.798, 18.912], [-3.998, -21.123, 18.886], [-1.489, -19.789, 18.898], [-3.348, -5.802, 20.94], [-0.816, -4.472, 20.94], [-4.614, -3.142, 20.94], [-2.082, -8.461, 20.94], [-5.881, -7.132, 20.94], [-3.348, -12.45, 20.94], [-0.816, -11.121, 20.94], [-4.614, -9.791, 20.94], [-2.082, -15.11, 20.94], [-5.881, -13.78, 20.94], [-3.348, -19.099, 20.94], [-0.816, -17.769, 20.94], [-4.614, -16.439, 20.94], [-2.082, -21.758, 20.94], [-5.881, -20.428, 20.94], [-5.248, -5.137, 22.991], [-2.715, -3.807, 22.991], [-0.182, -2.478, 22.991], [-3.981, -7.796, 22.991], [-1.449, -6.467, 22.991], [-5.248, -11.785, 22.991], [-2.715, -10.456, 22.991], [-0.182, -9.126, 22.991], [-3.981, -14.445, 22.991], [-1.449, -13.115, 22.991], [-5.248, -18.434, 22.991], [-2.715, -17.104, 22.991], [-0.182, -15.774, 22.991], [-3.981, -21.093, 22.991], [-1.449, -19.764, 22.991]]}, "notes_on_the_results": {"warnings": ["The interface on the other reconstruction lies within 0.1 J/m² of this one, which is too near to tell which would form. It has a height of 2.12 Å. It has a barrier of 2.32 eV.", "The face's reconstructions come from short searches, so the film or the bare face may prefer yet another."]}, "run_times": ["search of a film's placings with PET-MAD (188 atoms): 124 s on 16 vCPUs (AMD EPYC).", "r²SCAN+rVV10 relaxation of a slab, 5 runs (60 to 188 atoms): 66 to 471 s each on 16 vCPUs (AMD EPYC).", "r²SCAN+rVV10 single point of a bare slab, 2 runs (128 atoms): 106 to 109 s each on 16 vCPUs (Intel Xeon).", "r²SCAN+rVV10 single point of a bare film in the DFT code, 2 runs (60 atoms): 74 to 76 s each on 16 vCPUs (Intel Xeon).", "r²SCAN+rVV10 single point of a joined cell, 2 runs (188 atoms): 79 to 117 s each on 32 vCPUs (AMD EPYC).", "r²SCAN+rVV10 single point of a crystal (16 atoms): 12 s on 16 vCPUs (Intel Xeon).", "HSE06 single point of a crystal (16 atoms): 16 s on 16 vCPUs (AMD EPYC).", "search of a film's placings with PET-MAD (188 atoms): 67 s on 16 vCPUs (AMD EPYC).", "r²SCAN+rVV10 relaxation of a joined cell (188 atoms): 449 s on 32 vCPUs (Intel Xeon).", "r²SCAN+rVV10 relaxation of a bare slab, 2 runs (128 atoms): 217 to 353 s each on 16 vCPUs (Intel Xeon).", "r²SCAN+rVV10 relaxation of a bare film in the DFT code, 2 runs (60 atoms): 286 to 334 s each on 16 vCPUs (Intel Xeon)."]}